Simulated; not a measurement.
{"title": "First ligand exchange, on α-cristobalite SiO₂(101) with 4.9 single silanols per nm²: SiH(NMe₂)₃ binds at O–H and loses NMe₂ as HNMe₂, helped by one MeNH₂ from the gas, which passes the proton on", "sort": "first ligand exchange", "process": "Steps of this sort occur in a precursor's half-cycle of atomic layer deposition. These molecules and this surface are one of many combinations that were calculated for comparison, and need not be a working process.", "equation": "O–H* + SiH(NMe₂)₃ + MeNH₂ → O–SiH(NMe₂)₂* + HNMe₂ + MeNH₂", "notation": "A star marks what is bound to the surface. NMe₂ is dimethylamido. Energies from the gas include the helping molecule's own adsorption.", "surface": "α-cristobalite SiO₂(101) with 4.9 single silanols per nm²", "molecules": ["SiH(NMe₂)₃, tris(dimethylamino)silane (3DMAS)", "MeNH₂, methylamine", "HNMe₂, dimethylamine"], "series": [{"series": "on α-cristobalite SiO₂(101) with 4.9 single silanols per nm²: a precursor of Si binds at O–H and loses NMe₂ as HNMe₂, helped by one MeNH₂ from the gas, which passes the proton on", "what_changes": "the rest of the precursor", "here": "SiH(NMe₂)₃"}, {"series": "on α-cristobalite SiO₂(101) with 4.9 single silanols per nm²: SiH(NMe₂)₃ binds at O–H and loses NMe₂ as HNMe₂, with or without a helper, whose own adsorption counts in energies from the gas", "what_changes": "the helping molecule", "here": "one MeNH₂ from the gas, which passes the proton on"}], "method": {"slab": "The slab was cut from the bulk crystal, with two sheets of tetrahedra. Its lowest layers are held at the bulk's places, and their cut bonds are capped with H. Its top was annealed with the learned potential PET-MAD-S 1.6, and r²SCAN+rVV10 then chose among several forms. The cell has r²SCAN+rVV10's own lattice constants. For this record DFT relaxed all but the 40 held atoms of the slab's 112 (Si₃₂H₁₆O₆₄), in a periodic cell of 12.86 by 12.86 Å at 99° (1.63 nm²) that is 27.5 Å high. Any DFT that went into making the slab beforehand, as for its lattice constants, was done in our DFT code, another plane-wave PAW code.", "dft": "Plane-wave PAW DFT in VASP 6.6.1, with a cutoff of 500 eV, the Γ point alone, Gaussian smearing of 0.01 eV and a dipole correction. Each gas is one molecule in a box, at the same cutoff. The PAW datasets are VASP's C_GW_new, H_GW, N_GW_new, O_GW_new and Si, whose projectors are applied in real space on slabs. Structures were converged on r²SCAN+rVV10's own forces, to 0.03 eV/Å unless a doubt says otherwise, by our optimiser, in which a learned potential only chooses the next point. Each energy is then a single point from a fresh start, with its total moment held at a whole number. Where a closed shell on a slab had orbitals that polarise easily, or a narrow gap, a start with opposed moments was tried too, and a triplet if that won, if the gap was narrow or, in r²SCAN+rVV10, if one atom had filled and empty levels close together. A molecule with a small gap was tried at other total moments. Other methods began from r²SCAN+rVV10's moments, and on a slab kept an open shell's total. The lowest state is given, and that search can miss a lower one. The values in HSE06-D3(BJ), rev-vdW-DF2 and RPBE are such single points on r²SCAN+rVV10's structures, and not those methods' own minima or saddles. RPBE has no dispersion term, so can put a state that dispersion binds, as it does a large adsorbed molecule, far too high. Short launches in RPBE start each run, seed its spins, and print the charges of r²SCAN+rVV10's orbitals, which they then hold still. Their energies and forces, of which VASP can warn, aren't used.", "search": "Paths were searched with the potential PET-MAD (PET-MAD-S 1.6, learned from r²SCAN without spin), with D3(BJ) added. From 4 choices of reacting atoms it relaxed 335 poses with the bonds half made, tried to climb from 35 of them to saddles, and drove the bonds from 20 other starts, and found 40 paths, repeats included. A second learned potential made 187 further searches for saddles and relaxed 200 poses of the adsorbed gas. 7 of the lowest paths were then tried in DFT. The record gives one that runs downhill from the gas if there is one, and otherwise the lowest, preferring those without side reactions. Each saddle has a negative curvature in DFT, and was followed down on both sides. A lower path, or another reaction altogether, may exist. Any barrier between the gas and the path's start wasn't searched for in DFT.", "clusters": "A value “on a cluster” is the slab's in HSE06-D3(BJ), plus the named method's less HSE06-D3(BJ)'s on C7H28N4OSi2, which is cut from each structure around the reacting atoms, with H on its 3 cut bonds. A gas is its own cluster. Those runs are PySCF's, all-electron and scalar-relativistic (X2C), with density fitting and no counterpoise correction. The functionals are in x2c-TZVPPall with added diffuse functions, and the VV10 and rVV10 terms are evaluated on densities that were converged without them. Whatever the cluster leaves out, such as most of a molecule's binding by dispersion, stays the hybrid's. As a test of the cut, the change from r²SCAN+rVV10 to HSE06-D3(BJ) in the barrier differs by 0.02 eV between cluster and slab, or 3% of that value. In six other cases, ωB97M-V's values on a cluster lay a mean 0.07 eV (6%) from its values on the whole slab in our DFT code, mostly binding more, and 0.19 eV (25%) for one adsorption.", "zero_point_terms": "They are harmonic, from the vibrations of 14 atoms at and around the reacting bonds, with all the others held. Each is for r²SCAN+rVV10's own states, and needn't suit a method whose value is between others. None is given for a value whose free molecule isn't wholly among those atoms. DFT's are from central differences of 0.03 Å, which soften the turning of an X–H, so that a free H₂'s or HF's reads up to about 200i cm⁻¹. "}, "known_errors": ["This sort of step missed our check against measurements. Against 4 measured apparent activation energies, of silanes with silica's OH and of water with Al–CH₃, with zero-point terms added, r²SCAN+rVV10 was off by 0.27 eV on average (31% of their mean size), and too low in 2. On the same structures the error was 0.26 eV (30%) in HSE06-D3(BJ), 0.28 eV (33%) in rev-vdW-DF2, 0.48 eV (56%) in RPBE. Of 5 differences over 0.3 eV between those cases, r²SCAN+rVV10 had the right sign in 3, and was off by 0.45 eV (55%) on average. One reference was measured in supercritical CO₂, and one is our slope through two measured rates. No barrier of a metal precursor, or on a nitride, was checked. As a rough test of energies, one molecule's ligand exchanges in r²SCAN+rVV10 released this share of a whole cycle's measured heat, which includes the film's condensation: 72% for Al₂O₃. These checks, and any counts of repeated searches, are from calculations in our DFT code, another code. On our DFT code's structures for 81 cases, VASP's barriers and energies differed from that code's by a mean 0.016 eV in r²SCAN+rVV10 (1.4% of their mean size), by 0.009 eV or less in HSE06-D3(BJ) and RPBE (under 1%), and by 0.031 eV in rev-vdW-DF2 (3%). In the 38 quickest of 64 cases that were repeated whole, r²SCAN+rVV10's values differed by a median 0.013 eV (1%). But three of those searches ended with another path or site, and had values up to fourfold, or 1.5 eV, apart.", "In 97 random steps of this kind, searched with one potential, a second search with twice the tries found a path more than 0.1 eV lower, or one with no barrier, in 16, where barriers averaged 0.9 eV. Three slower ones hadn't ended, and neither search can find a mechanism that wasn't among its routes.", "In our DFT code, a finer k-mesh moved barriers and reaction energies by under 0.01 eV on average (under 1%), and by 0.17 eV at most.", "Energies are electronic ones, extrapolated to no smearing, with no zero-point, thermal or entropy terms and no spin–orbit coupling. They hold for this slab and coverage, and the slab's size wasn't varied for this case."], "doubts": ["Some of these results are doubtful; see the notes after them."], "reacting_bonds": {"site_and_mechanism": "at an OH bonded to one Si, with that group's own hydrogen, with MeNH₂ passing the proton on", "bonds_to_form": ["H102–N143", "H147–N125", "Si113–O98"], "bonds_to_break": ["N143–H147", "O98–H102"], "bonds_free_to_break_or_stay": ["Si113–N125"]}, "outcome": "Two saddles were found on the path.", "values": [{"quantity": "barrier", "definition": "The energy of saddle 2 less that of the adsorbed complex. It's the path's largest rise from a minimum to a later saddle. The path itself starts 0.41 eV above the latter, and no barrier between those two was calculated. In ωB97M-V on a cluster, another of the path's saddles or minima gives a larger value, which is the one given.", "eV": {"r²SCAN+rVV10": 0.74, "HSE06-D3(BJ)": 0.89, "rev-vdW-DF2": 0.73, "RPBE": 0.99, "ωB97M-V on a cluster": 0.83}, "agreement": "The slab's 3 methods with dispersion span 0.16 eV, or 22% of r²SCAN+rVV10's value.", "zero_point_term_to_add_eV": {"r²SCAN+rVV10": 0.0}}, {"quantity": "saddle's energy from the gas", "definition": "The energy of saddle 2 less that of the reactants apart. It's negative where the saddle lies below the gas's level. In ωB97M-V on a cluster, another of the path's saddles or minima gives a larger value, which is the one given.", "eV": {"r²SCAN+rVV10": -1.2, "HSE06-D3(BJ)": -1.06, "rev-vdW-DF2": -1.09, "RPBE": 0.96, "ωB97M-V on a cluster": -1.11}, "agreement": "The slab's 3 methods with dispersion agree on the sign, and span 0.14 eV, or 12% of r²SCAN+rVV10's value. RPBE, without dispersion, has the opposite sign to r²SCAN+rVV10."}, {"quantity": "reverse barrier", "definition": "The energy of saddle 2 less that of the path's end. It's the largest such rise on the way back from the path's end. In ωB97M-V on a cluster, another of the path's saddles or minima gives a larger value, which is the one given.", "eV": {"r²SCAN+rVV10": 0.12, "HSE06-D3(BJ)": 0.18, "rev-vdW-DF2": 0.06, "RPBE": 0.05, "ωB97M-V on a cluster": 0.2}, "agreement": "The slab's 3 methods with dispersion span 0.12 eV, or 100% of r²SCAN+rVV10's value.", "zero_point_term_to_add_eV": {"r²SCAN+rVV10": -0.04}}, {"quantity": "adsorption energy", "definition": "The energy of the adsorbed complex less that of the reactants apart. It's negative where the gas binds, before it reacts. Only places near the reacting sites were searched.", "eV": {"r²SCAN+rVV10": -1.94, "HSE06-D3(BJ)": -1.95, "rev-vdW-DF2": -1.82, "RPBE": -0.03, "ωB97M-V on a cluster": -1.94}, "agreement": "The slab's 3 methods with dispersion agree on the sign, and span 0.13 eV, or 7% of r²SCAN+rVV10's value."}, {"quantity": "reaction energy", "definition": "The energy of the products apart less that of the reactants apart. It's negative where the step releases energy. The surface after was relaxed from this path's end, and may not be in its lowest form.", "eV": {"r²SCAN+rVV10": -1.17, "HSE06-D3(BJ)": -1.26, "rev-vdW-DF2": -1.1, "RPBE": -0.6, "ωB97M-V on a cluster": -1.27}, "agreement": "The slab's 3 methods with dispersion agree on the sign, and span 0.16 eV, or 14% of r²SCAN+rVV10's value. RPBE, without dispersion, has the same sign as r²SCAN+rVV10."}, {"quantity": "reaction energy to the lowest product found", "definition": "The same equation's energy, to the lowest product of a separate search over sites and conformers, which a learned potential proposed and DFT relaxed. No path to that product was calculated. This case's series take this value. Its route or site, before it relaxed: at an OH bonded to one Si, with that group's own hydrogen, with MeNH₂ passing the proton on. In it O105 is bonded to Si81 and Si113; Si113 is bonded to H114, O105, N116 and N134.", "eV": {"r²SCAN+rVV10": -1.23, "HSE06-D3(BJ)": -1.25, "rev-vdW-DF2": -1.15, "RPBE": -0.62}, "agreement": "The slab's 3 methods with dispersion agree on the sign, and span 0.10 eV, or 8% of r²SCAN+rVV10's value. RPBE, without dispersion, has the same sign as r²SCAN+rVV10."}, {"quantity": "reaction energy before anything leaves", "definition": "The energy of the path's end less that of the reactants apart.", "eV": {"r²SCAN+rVV10": -1.32, "HSE06-D3(BJ)": -1.24, "rev-vdW-DF2": -1.15, "RPBE": 0.91, "ωB97M-V on a cluster": -1.31}, "agreement": "The slab's 3 methods with dispersion agree on the sign, and span 0.17 eV, or 13% of r²SCAN+rVV10's value. RPBE, without dispersion, has the opposite sign to r²SCAN+rVV10."}, {"quantity": "desorption energy of what leaves", "definition": "The energy of the products apart less that of the path's end. It includes the surface's relaxation afterwards, and no barrier to it was searched for.", "eV": {"r²SCAN+rVV10": 0.15, "HSE06-D3(BJ)": -0.02, "rev-vdW-DF2": 0.05, "RPBE": -1.51, "ωB97M-V on a cluster": 0.03}, "agreement": "The slab's 3 methods with dispersion lie on both sides of zero, and span 0.17 eV, or 113% of r²SCAN+rVV10's value. RPBE, without dispersion, has the opposite sign to r²SCAN+rVV10."}], "notes": ["No rate is given, since the barrier or the vibrations that were calculated don't support one.", "HSE06-D3(BJ)'s exact exchange is on VASP's coarser grid (PRECFOCK = Fast). "], "states": {"about": "All of these are r²SCAN+rVV10's, unless a key names another method. An atom's number is its place in the cell, and a bonded neighbour is any atom within about 1.3 times the sum of the covalent radii, which at a saddle can be a mere contact. Energies count from the surface before the step, with any arriving gas far away. An imaginary wavenumber is from DFT's curvature along a direction that the optimiser's model gave, so its size is roughly a lower limit. Stiff vibrations are the harmonic ones above 1300 cm⁻¹, of the atoms around the reacting bonds alone. A slab's gap and edges are those of the whole thin slab at its k-points, surface states and underside included, so they aren't the material's own. Where a molecule has no bound empty level, its LUMO is a state of its box. The dipole is the whole cell's, and is positive where its positive end is on top. Bader's charges are from VASP's smooth valence density, in basins that critic2 found, and in tests lay up to 0.23 e from those of our DFT code (about 6% of Si's, and 10% of H's). ", "in_order": [{"state": "the surface before the step", "is": "a minimum", "lengths_Å": {"O98–H102": 0.97}, "stiff_vibrations_per_cm": [3706], "bonded_neighbours_Å": {"O98": "H102 0.97, Si74 1.63", "H102": "O98 0.97"}, "bader_charges_e": {"O98": -1.5, "H102": 0.7}, "gap_eV": {"r²SCAN+rVV10": 6.71, "HSE06-D3(BJ)": 7.75}, "band_edges_from_the_vacuum_eV": {"r²SCAN+rVV10": {"highest_filled": -8.31, "lowest_empty": -1.6}, "HSE06-D3(BJ)": {"highest_filled": -9.2, "lowest_empty": -1.44}}, "dipole_e_Å": -0.1}, {"state": "the first arriving gas", "is": "a molecule of SiC₆H₁₉N₃", "lengths_Å": {"Si113–N125": 1.72}, "stiff_vibrations_per_cm": [2168], "bonded_neighbours_Å": {"Si113": "H114 1.49, N116 1.71, N134 1.72, N125 1.72", "N125": "C126 1.45, C124 1.45, Si113 1.72"}, "bader_charges_e": {"Si113": 2.98, "N125": -1.56}, "homo_lumo_gap_eV": {"r²SCAN+rVV10": 4.68, "HSE06-D3(BJ)": 5.06}}, {"state": "the second arriving gas", "is": "a molecule of CH₅N", "lengths_Å": {"N143–H147": 1.01}, "stiff_vibrations_per_cm": [1331, 1656, 3470, 3550], "bonded_neighbours_Å": {"N143": "H148 1.01, H147 1.01, C142 1.46", "H147": "N143 1.01"}, "bader_charges_e": {"N143": -1.16, "H147": 0.39}, "homo_lumo_gap_eV": {"r²SCAN+rVV10": 5.5, "HSE06-D3(BJ)": 6.0}}, {"state": "the adsorbed complex", "is": "a minimum off the path, the lowest that was found with the gas whole, which may lie at another site", "energy_eV": -1.94, "lengths_Å": {"H147–N125": 7.0, "N143–H147": 1.01, "Si113–N125": 1.74, "N143–H110": 1.58, "N125–H111": 1.87}, "stiff_vibrations_per_cm": [1327, 1649, 2257, 3229, 3439, 3521], "bonded_neighbours_Å": {"H110": "O106 1.04", "H111": "O107 0.99", "Si113": "H114 1.48, N116 1.70, N125 1.74, N134 1.74", "N125": "C124 1.46, C126 1.47, Si113 1.74", "N143": "H147 1.01, H148 1.02, C142 1.47", "H147": "N143 1.01"}, "bader_charges_e": {"H110": 0.65, "H111": 0.66, "Si113": 2.98, "N125": -1.54, "N143": -1.22, "H147": 0.41, "sum over the atoms from the gas": 0.2}, "gap_eV": {"r²SCAN+rVV10": 4.5, "HSE06-D3(BJ)": 5.09}, "dipole_e_Å": 0.83}, {"state": "the path's start", "is": "a minimum", "energy_eV": -1.53, "lengths_Å": {"H102–N143": 1.51, "H147–N125": 2.02, "Si113–O98": 4.26, "N143–H147": 1.03, "O98–H102": 1.07, "Si113–N125": 1.75}}, {"state": "saddle 1", "is": "a saddle", "energy_eV": -1.3, "lengths_Å": {"H102–N143": 1.04, "H147–N125": 1.22, "Si113–O98": 3.68, "N143–H147": 1.39, "O98–H102": 1.77, "Si113–N125": 1.83}, "angles_deg": {"H147–N143–H102": 99, "O98–H102–N143": 163, "N143–H147–N125": 172, "Si113–N125–H147": 115, "H102–O98–Si113": 76, "N125–Si113–O98": 81}, "imaginary_wavenumber_per_cm": 430, "stiff_vibrations_per_cm": [1333, 1648, 1683, 1696, 2336, 2997, 3450], "bonded_neighbours_Å": {"O98": "Si74 1.58", "H102": "N143 1.04", "Si113": "H114 1.47, N134 1.70, N116 1.70, N125 1.83", "N125": "H147 1.22, C126 1.48, C124 1.49, Si113 1.83", "N143": "H148 1.02, H102 1.04, C142 1.47", "H147": "N125 1.22"}, "bader_charges_e": {"O98": -1.55, "H102": 0.51, "Si113": 2.96, "N125": -1.43, "N143": -1.25, "H147": 0.51}, "gap_eV": {"r²SCAN+rVV10": 4.62, "HSE06-D3(BJ)": 5.19}, "dipole_e_Å": 1.07}, {"state": "intermediate 1", "is": "a minimum", "energy_eV": -1.33, "lengths_Å": {"H102–N143": 1.02, "H147–N125": 1.09, "Si113–O98": 3.26, "N143–H147": 1.68, "O98–H102": 2.18, "Si113–N125": 1.86}}, {"state": "saddle 2", "is": "a saddle", "energy_eV": -1.2, "lengths_Å": {"H102–N143": 1.02, "H147–N125": 1.06, "Si113–O98": 2.35, "N143–H147": 1.79, "O98–H102": 3.03, "Si113–N125": 1.87}, "angles_deg": {"H147–N143–H102": 103, "O98–H102–N143": 104, "N143–H147–N125": 156, "Si113–N125–H147": 114, "H102–O98–Si113": 109, "N125–Si113–O98": 82}, "stiff_vibrations_per_cm": [1317, 1352, 1561, 1660, 2341, 2776, 3445, 3510], "bonded_neighbours_Å": {"O98": "Si74 1.58", "H102": "N143 1.02", "Si113": "H114 1.46, N116 1.71, N134 1.74, N125 1.87", "N125": "H147 1.06, C126 1.48, C124 1.49, Si113 1.87", "N143": "H102 1.02, H148 1.02, C142 1.47", "H147": "N125 1.06"}, "bader_charges_e": {"O98": -1.56, "H102": 0.47, "Si113": 2.94, "N125": -1.4, "N143": -1.24, "H147": 0.53}, "gap_eV": {"r²SCAN+rVV10": 4.15, "HSE06-D3(BJ)": 4.85}, "dipole_e_Å": 0.74}, {"state": "the path's end", "is": "a minimum", "energy_eV": -1.32, "lengths_Å": {"H102–N143": 1.02, "H147–N125": 1.04, "Si113–O98": 1.84, "N143–H147": 1.94, "O98–H102": 3.58, "Si113–N125": 1.94}, "stiff_vibrations_per_cm": [1330, 1350, 1535, 1668, 2251, 3033, 3434, 3496], "bonded_neighbours_Å": {"O98": "Si74 1.59, Si113 1.84", "H102": "N143 1.02", "Si113": "H114 1.48, N116 1.76, N134 1.80, N125 1.94, O98 1.84", "N125": "H147 1.04, C126 1.48, C124 1.49, Si113 1.94", "N143": "H148 1.02, H102 1.02, C142 1.47", "H147": "N125 1.04"}, "bader_charges_e": {"O98": -1.62, "H102": 0.46, "Si113": 3.0, "N125": -1.37, "N143": -1.24, "H147": 0.52}, "gap_eV": {"r²SCAN+rVV10": 3.59, "HSE06-D3(BJ)": 4.29}, "dipole_e_Å": 0.6}, {"state": "the surface after the step", "is": "a minimum", "lengths_Å": {"Si113–O98": 1.64}, "stiff_vibrations_per_cm": [2270], "bonded_neighbours_Å": {"O98": "Si74 1.61, Si113 1.64", "Si113": "H114 1.47, O98 1.64, N134 1.70, N116 1.74"}, "bader_charges_e": {"O98": -1.64, "Si113": 3.01}, "gap_eV": {"r²SCAN+rVV10": 4.3, "HSE06-D3(BJ)": 5.07}, "band_edges_from_the_vacuum_eV": {"r²SCAN+rVV10": {"highest_filled": -5.34, "lowest_empty": -1.04}, "HSE06-D3(BJ)": {"highest_filled": -6.02, "lowest_empty": -0.95}}, "dipole_e_Å": 0.41}, {"state": "the first leaving gas", "is": "a molecule of C₂H₇N", "lengths_Å": {"H147–N125": 1.01}, "stiff_vibrations_per_cm": [1473, 3487], "bonded_neighbours_Å": {"N125": "H147 1.01, C124 1.45, C126 1.45", "H147": "N125 1.01"}, "bader_charges_e": {"N125": -1.14, "H147": 0.39}, "homo_lumo_gap_eV": {"r²SCAN+rVV10": 5.13, "HSE06-D3(BJ)": 5.61}}, {"state": "the second leaving gas", "is": "a molecule of CH₅N", "lengths_Å": {"H102–N143": 1.01}, "stiff_vibrations_per_cm": [1326, 1652, 3468, 3546], "bonded_neighbours_Å": {"H102": "N143 1.01", "N143": "H148 1.01, H102 1.01, C142 1.46"}, "bader_charges_e": {"H102": 0.4, "N143": -1.17}, "homo_lumo_gap_eV": {"r²SCAN+rVV10": 5.47, "HSE06-D3(BJ)": 5.98}}]}, "structures": {"about": "Positions in Å of the reacting groups and the atoms that hold them, with the vacuum along +z. The slab is periodic in its plane, so two bonded atoms may be printed a cell apart. The minima and saddles are r²SCAN+rVV10's.", "the path's start": "Si74 1.25 10.67 12.38; O98 1.53 11.37 13.81; H102 1.32 10.68 14.60; Si113 -1.88 11.98 16.29; H114 -1.70 11.63 14.86; C115 -1.32 14.62 16.97; N116 -0.89 13.24 16.90; C117 0.51 13.08 17.25; H118 -1.25 15.01 18.00; H119 -2.35 14.72 16.64; H120 -0.69 15.27 16.34; H121 0.82 12.03 17.13; H122 0.70 13.36 18.30; H123 1.15 13.70 16.62; C124 -1.98 9.30 16.61; N125 -1.37 10.52 17.12; C126 -1.26 10.51 18.57; H127 -3.00 9.15 17.00; H128 -1.38 8.42 16.90; H129 -2.05 9.32 15.52; H130 -2.23 10.32 19.06; H131 -0.87 11.46 18.93; H132 -0.58 9.71 18.89; C133 -4.07 12.85 17.73; N134 -3.52 12.41 16.46; C135 -4.49 12.39 15.39; H136 -3.29 12.89 18.49; H137 -4.86 12.17 18.08; H138 -4.51 13.85 17.65; H139 -4.89 13.39 15.18; H140 -4.04 12.01 14.47; H141 -5.34 11.74 15.63; C142 2.33 9.25 16.33; N143 1.09 9.60 15.62; H144 2.18 8.50 17.12; H145 3.06 8.85 15.62; H146 2.75 10.15 16.78; H147 0.36 9.93 16.26; H148 0.71 8.78 15.15", "saddle 1": "Si74 1.30 10.76 12.45; O98 1.65 11.46 13.82; H102 1.78 10.06 14.90; Si113 -1.32 11.71 16.00; H114 -1.25 11.62 14.53; C115 -0.71 14.17 17.08; N116 -0.30 12.79 16.82; C117 1.13 12.60 17.00; H118 -0.54 14.43 18.14; H119 -1.77 14.29 16.87; H120 -0.14 14.87 16.46; H121 1.43 11.60 16.69; H122 1.41 12.74 18.05; H123 1.70 13.31 16.39; C124 -1.55 9.01 15.82; N125 -0.73 10.05 16.49; C126 -0.72 9.82 17.95; H127 -2.60 9.08 16.12; H128 -1.16 8.02 16.07; H129 -1.49 9.14 14.74; H130 -1.74 9.79 18.35; H131 -0.16 10.61 18.45; H132 -0.24 8.85 18.16; C133 -3.36 12.23 17.79; N134 -2.93 11.96 16.43; C135 -4.03 11.96 15.47; H136 -2.51 12.28 18.47; H137 -4.05 11.45 18.16; H138 -3.90 13.19 17.85; H139 -4.55 12.93 15.48; H140 -3.66 11.79 14.47; H141 -4.76 11.18 15.70; C142 2.68 8.95 16.44; N143 1.56 9.26 15.53; H144 2.39 8.15 17.13; H145 3.57 8.63 15.90; H146 2.93 9.83 17.03; H147 0.38 9.74 16.09; H148 1.36 8.47 14.93", "saddle 2": "Si74 1.25 10.68 12.54; O98 1.48 11.24 14.00; H102 2.94 8.66 14.63; Si113 -0.16 11.60 15.64; H114 -0.79 11.81 14.34; C115 0.85 13.73 17.12; N116 1.07 12.45 16.47; C117 2.45 12.01 16.60; H118 1.03 13.67 18.20; H119 -0.17 14.07 16.95; H120 1.52 14.50 16.71; H121 2.59 11.02 16.16; H122 2.74 11.98 17.66; H123 3.15 12.70 16.09; C124 -0.87 8.95 15.23; N125 0.14 9.78 15.95; C126 0.12 9.43 17.39; H127 -1.88 9.24 15.54; H128 -0.71 7.90 15.47; H129 -0.76 9.10 14.16; H130 -0.89 9.58 17.79; H131 0.82 10.07 17.93; H132 0.41 8.39 17.50; C133 -1.65 12.09 18.02; N134 -1.58 11.92 16.58; C135 -2.91 11.97 15.98; H136 -0.66 12.02 18.47; H137 -2.30 11.33 18.49; H138 -2.08 13.07 18.29; H139 -3.40 12.94 16.19; H140 -2.84 11.85 14.90; H141 -3.56 11.18 16.37; C142 3.31 7.88 16.48; N143 2.40 8.25 15.38; H144 2.75 7.38 17.27; H145 4.12 7.22 16.16; H146 3.76 8.78 16.90; H147 1.08 9.43 15.61; H148 1.99 7.41 14.98", "the path's end": "Si74 1.17 10.60 12.53; O98 1.23 11.09 14.04; H102 3.17 8.17 14.78; Si113 0.06 11.55 15.38; H114 -0.90 11.84 14.30; C115 1.05 13.71 16.99; N116 1.30 12.60 16.09; C117 2.69 12.18 16.18; H118 1.25 13.46 18.04; H119 0.01 14.05 16.90; H120 1.70 14.56 16.72; H121 2.85 11.28 15.58; H122 2.97 11.97 17.22; H123 3.36 12.98 15.83; C124 -0.82 8.91 15.27; N125 0.27 9.70 15.91; C126 0.30 9.39 17.35; H127 -1.79 9.26 15.63; H128 -0.70 7.85 15.52; H129 -0.77 9.03 14.19; H130 -0.67 9.59 17.80; H131 1.06 10.00 17.84; H132 0.55 8.34 17.48; C133 -1.21 12.03 17.98; N134 -1.26 11.90 16.54; C135 -2.64 12.00 16.11; H136 -0.19 11.90 18.36; H137 -1.85 11.28 18.49; H138 -1.56 13.01 18.32; H139 -3.09 12.97 16.41; H140 -2.72 11.93 15.02; H141 -3.27 11.21 16.54; C142 3.06 7.14 16.53; N143 2.43 7.84 15.40; H144 2.30 6.65 17.13; H145 3.79 6.38 16.21; H146 3.58 7.86 17.16; H147 1.16 9.29 15.55; H148 1.90 7.18 14.85"}, "notes_on_the_results": {"doubts": ["The path's start lies 0.41 eV above the adsorbed complex. No path up to it was converged, so a higher saddle may lie there. Or a much easier way may start from that complex.", "At the path's end what is to leave is still bonded to an overfull atom (Si113–N125). No sound way on from there was found, so a higher saddle may follow."]}, "run_times": ["search for the step's paths with the learned potential PET-MAD and D3(BJ) (148 atoms): 11,575 s on 16 vCPUs (AMD EPYC).", "first guesses at the step's saddles with the learned potential PET-MAD and D3(BJ) (148 atoms): 769 s on 16 vCPUs (AMD EPYC).", "searches for saddles and their ends with a learned potential, and not DFT, 3 runs (148 atoms): 48 to 719 s each on one shared H100.", "relaxations with a learned potential, and not DFT, 2 runs (131 to 148 atoms): 52 to 57 s each on one shared H100.", "checks of the proposed structures with the learned potential PET-MAD and D3(BJ), 2 runs (148 atoms): 59 to 450 s each on 8 vCPUs (AMD EPYC).", "search for the lowest product with the learned potential PET-MAD and D3(BJ) (148 atoms): 859 s on 16 vCPUs (AMD EPYC).", "single points of a molecule or a capped cluster in HSE06-D3(BJ), ωB97M-V, r²SCAN+rVV10, in a triple-zeta basis, in PySCF, 6 runs (6 to 29 atoms): 20 to 279 s each on 8 vCPUs (AMD EPYC, Intel Xeon).", "single points of a molecule or a capped cluster in HSE06-D3(BJ), ωB97M-V, r²SCAN+rVV10, in a triple-zeta basis, in PySCF, 4 runs (42 atoms): 274 to 395 s each on 16 vCPUs (AMD EPYC)."]}